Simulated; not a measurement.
{"material": "amorphous SiO₂/largely crystalline HfO₂ with an oxide layer of 50% Ca and 50% Na", "family": "dipole layers between amorphous silica and largely crystalline hafnia", "design": {"dopant": "Na", "codopant": "Ca", "share": 50}, "added_cations_1e14_per_cm2": {"Ca": 3.63, "Na": 3.63}, "method": "Learned potentials made this structure. NEP89 quenched the two films, and PET-MAD relaxed them, and then, with every mass set to 25 u, melted the middle of the stack at 5000 K, held it at 3200 K for 4.5 ps, cooled it to 1400 K in 9 ps and then to 100 K, and relaxed it. r²SCAN at 500 eV (PAW, Γ point, dipole correction) then relaxed it for up to 12 steps, towards 0.12 eV/Å. Atoms tagged 0 stayed where the potentials put them, and those tagged 2 moved as one body. The undoped stacks' and crystalline oxides' values were calculated beforehand in the DFT code, with the same PAW files. A threshold shift is the vacuum step of a blank, which is the same stack with a layer of HfO₂, less this stack's.", "check_against_measurements": "This method missed its check: for six elements, differences between mean shifts were 0.32 V off, where 0.25 was allowed and predicting no change gives 0.44. That supports a large change's direction, and not its size. The other quantities are unchecked. No measured shift was compared for Ca. No measured shift was compared for Na.", "limits": "There is no silicon channel, gate metal or fixed charge, and the layer was put at the interface by hand. The potentials have no explicit long-range electrostatics. PET-MAD's energies favour large dipoles more than r²SCAN's do, so it probably exaggerates differences between layers. The slab's free faces can set its gap. The melt's height is fixed by an assumed volume for each oxide, which the added thickness mostly repeats.", "note": "This is one small glass. Its step scatters from glass to glass by 0.6 to 1.2 V, depending on the layer, so only the mean of many is a prediction. A state's shares are as the DFT code divides it among the atoms, and another division would give other shares.", "zero_of_the_shifts": "The blank only adds HfO₂ to HfO₂, which should shift nothing, yet its vacuum step lies 0.26 ± 0.05 V from that of the stack with no layer, for an unknown cause. So the zero of these shifts is unsure by about that much, and those from the blank were mostly more negative than the measured ones.", "threshold_shift_of_all_cells_V": {"mean": -1.185, "standard_error": 0.087, "cells": 128, "mean_from_the_stack_with_no_layer": -0.92}, "r2SCAN": {"vacuum_step_hafnia_less_silica_eV": -0.801, "slab_gap_eV": 4.373, "highest_filled_state_shares": {"O": 0.94, "Si": 0.01, "Hf": 0.04, "Na": 0.01, "Ca": 0.01}, "lowest_empty_state_shares": {"O": 0.39, "Si": 0.0, "Hf": 0.6, "Na": 0.0, "Ca": 0.0}, "threshold_shift_V": -0.783, "largest_force_left_eV_per_angstrom": 0.062, "dopants": {"Ca": {"effective_coordination_number": 4.71, "oxygen_bond_angstrom": 2.344, "share_of_its_oxygens_on_Si": 0.61, "share_of_its_oxygens_on_Hf": 0.67}, "Na": {"effective_coordination_number": 5.01, "oxygen_bond_angstrom": 2.438, "share_of_its_oxygens_on_Si": 0.45, "share_of_its_oxygens_on_Hf": 0.7}}, "Si_O_Si_bridges": 43, "oxygens_on_one_Si": 11, "O_O_bonds": 0}, "structure_from_the_learned_potentials": {"cell_angstrom": [10.5, 10.5, 28.0], "elements": "O O Si O O O O Si O O O Si O O O Si O Si Si O O O O O O O Si O Si Si O O O Si O O Si O Si O Si O O O O Si O O Si O Si O O O O Si O O Si O O Si Si O O Si Si O Si Si O O O Hf O Hf O Hf Hf Hf Hf Hf O O O O O Hf O O O O O O O Hf O Hf O Hf O Hf O O Hf O Hf O Hf O O O Hf O O O O Hf O O O O O Hf O Hf Hf O O O Hf O Hf O O O O Hf O Hf O O O O O O Na Ca O Ca Na Na Ca O Ca O O Na", "tags": "01110110011110011111010011011001010100000110011000001100011110110000110111122212122222121112121122212221112212111122212212121121121111112222212111111111111111", "positions_angstrom": [[8.967, 6.445, 8.173], [1.056, 1.895, 15.765], [10.428, 2.108, 11.187], [4.638, 7.045, 9.56], [9.405, 0.626, 8.059], [9.249, 3.029, 11.971], [9.11, 4.883, 10.22], [9.169, 3.607, 6.304], [5.308, 5.463, 5.345], [5.718, 1.218, 11.338], [6.871, 9.956, 14.245], [8.192, 7.126, 11.9], [3.859, 8.049, 11.942], [7.286, 8.563, 7.936], [1.901, 3.538, 7.586], [1.673, 0.386, 15.574], [8.125, 5.514, 12.439], [1.386, 3.872, 9.093], [8.925, 0.065, 9.464], [3.07, 9.322, 9.722], [4.008, 9.13, 7.425], [2.245, 3.972, 10.426], [6.119, 5.39, 7.778], [0.86, 5.498, 8.846], [5.571, 9.301, 10.397], [9.591, 7.708, 12.396], [3.455, 10.267, 8.421], [6.84, 3.62, 11.152], [4.252, 8.368, 10.411], [6.698, 5.622, 6.226], [3.082, 10.198, 5.263], [9.652, 0.733, 10.73], [2.336, 0.606, 7.597], [6.407, 8.423, 14.141], [7.866, 4.524, 5.879], [3.128, 0.449, 14.903], [9.377, 0.523, 6.432], [7.292, 7.122, 5.87], [1.704, 3.716, 5.983], [3.676, 7.601, 5.13], [1.979, 0.696, 6.002], [0.549, 9.821, 15.117], [6.995, 7.816, 12.751], [3.804, 6.419, 7.31], [4.608, 0.813, 8.944], [3.657, 4.509, 10.933], [7.337, 0.42, 9.489], [8.884, 2.026, 5.979], [8.414, 7.812, 8.847], [9.402, 3.874, 7.889], [4.685, 5.792, 8.501], [0.396, 0.261, 5.854], [0.322, 2.788, 9.715], [4.28, 3.32, 11.824], [2.661, 4.949, 5.42], [9.754, 5.168, 8.794], [0.123, 4.007, 5.621], [1.027, 1.883, 12.284], [5.769, 2.691, 11.951], [3.355, 5.738, 11.891], [7.824, 7.271, 10.309], [7.172, 8.71, 6.302], [8.308, 4.237, 11.446], [4.42, 4.561, 9.488], [8.358, 9.813, 5.933], [4.127, 9.036, 5.809], [3.829, 6.07, 5.727], [2.122, 2.226, 5.426], [4.012, 6.866, 13.142], [5.813, 0.334, 9.998], [5.762, 9.239, 5.636], [9.389, 8.997, 9.355], [9.293, 4.442, 17.165], [7.512, 3.158, 17.425], [9.102, 1.914, 17.067], [3.877, 9.458, 21.336], [0.376, 5.577, 22.815], [2.124, 1.622, 22.439], [5.692, 4.297, 14.785], [7.373, 4.214, 21.346], [5.76, 5.828, 18.678], [2.126, 6.874, 22.444], [9.115, 5.624, 20.864], [7.377, 8.022, 22.87], [9.113, 0.374, 20.852], [0.375, 8.02, 22.866], [3.877, 10.15, 19.161], [0.375, 4.211, 21.341], [7.266, 9.64, 19.144], [1.972, 10.098, 17.049], [7.434, 1.652, 18.899], [5.628, 8.344, 21.055], [4.074, 4.64, 19.056], [2.124, 5.623, 20.86], [10.478, 7.097, 18.437], [0.443, 8.496, 17.104], [7.372, 2.769, 22.868], [7.374, 9.46, 21.336], [9.122, 3.098, 21.052], [9.278, 5.656, 18.786], [9.124, 8.344, 21.052], [0.374, 9.459, 21.337], [7.369, 0.327, 22.81], [0.316, 4.317, 19.216], [7.106, 8.458, 17.326], [0.387, 9.662, 19.117], [9.121, 1.623, 22.438], [5.623, 3.097, 21.054], [2.01, 0.511, 18.852], [5.626, 5.626, 20.862], [5.435, 2.186, 17.423], [5.241, 7.516, 17.823], [0.43, 3.105, 17.481], [7.457, 3.608, 15.436], [3.876, 0.324, 22.809], [2.126, 3.094, 21.049], [0.375, 2.767, 22.861], [9.09, 0.461, 18.621], [5.622, 0.374, 20.85], [3.875, 8.019, 22.866], [7.353, 4.402, 19.112], [2.125, 8.344, 21.052], [7.621, 6.831, 18.39], [5.626, 6.873, 22.448], [5.763, 10.002, 16.942], [3.805, 3.593, 17.318], [5.623, 1.62, 22.439], [10.306, 7.203, 15.596], [1.969, 4.545, 16.876], [0.367, 0.326, 22.808], [5.705, 0.531, 18.686], [0.267, 1.652, 18.886], [1.412, 5.985, 15.426], [8.978, 9.444, 17.157], [5.184, 5.761, 13.601], [2.579, 2.244, 18.062], [7.372, 5.577, 22.826], [9.124, 6.874, 22.448], [3.872, 2.766, 22.868], [3.875, 4.211, 21.343], [2.122, 0.372, 20.856], [4.01, 3.394, 15.266], [3.875, 5.576, 22.818], [2.128, 7.398, 16.863], [4.81, 8.115, 14.247], [0.572, 4.52, 14.444], [8.834, 5.554, 14.938], [5.35, 0.928, 15.038], [6.023, 2.651, 13.534], [2.139, 2.908, 13.854], [1.198, 6.948, 12.02], [2.06, 6.088, 18.747], [9.245, 8.929, 14.276], [7.226, 7.69, 15.405], [3.846, 8.651, 16.345], [2.648, 6.756, 14.069], [5.62, 4.807, 16.893], [9.481, 2.628, 14.429]]}, "structure_after_r2SCAN": {"cell_angstrom": [10.5, 10.5, 28.0], "elements": "O O Si O O O O Si O O O Si O O O Si O Si Si O O O O O O O Si O Si Si O O O Si O O Si O Si O Si O O O O Si O O Si O Si O O O O Si O O Si O O Si Si O O Si Si O Si Si O O O Hf O Hf O Hf Hf Hf Hf Hf O O O O O Hf O O O O O O O Hf O Hf O Hf O Hf O O Hf O Hf O Hf O O O Hf O O O O Hf O O O O O Hf O Hf Hf O O O Hf O Hf O O O O Hf O Hf O O O O O O Na Ca O Ca Na Na Ca O Ca O O Na", "tags": "01110110011110011111010011011001010100000110011000001100011110110000110111122212122222121112121122212221112212111122212212121121121111112222212111111111111111", "positions_angstrom": [[8.967, 6.445, 8.173], [1.234, 2.03, 15.573], [10.425, 2.11, 11.174], [4.649, 7.044, 9.548], [9.405, 0.626, 8.059], [9.211, 3.012, 11.92], [9.152, 4.909, 10.232], [9.169, 3.607, 6.304], [5.308, 5.463, 5.345], [5.704, 1.232, 11.307], [6.961, 10.05, 14.027], [8.201, 7.104, 11.848], [3.878, 8.117, 11.89], [7.286, 8.563, 7.936], [1.901, 3.538, 7.586], [1.827, 0.522, 15.327], [8.076, 5.497, 12.404], [1.385, 3.876, 9.096], [8.935, 0.064, 9.463], [3.062, 9.318, 9.705], [4.008, 9.13, 7.425], [2.245, 3.972, 10.431], [6.119, 5.39, 7.778], [0.86, 5.498, 8.846], [5.596, 9.304, 10.331], [9.609, 7.666, 12.335], [3.455, 10.267, 8.421], [6.843, 3.637, 10.982], [4.274, 8.387, 10.362], [6.698, 5.622, 6.226], [3.082, 10.198, 5.263], [9.683, 0.714, 10.724], [2.336, 0.606, 7.597], [6.494, 8.518, 14.001], [7.866, 4.524, 5.879], [3.267, 0.614, 14.631], [9.377, 0.523, 6.432], [7.292, 7.122, 5.87], [1.704, 3.716, 5.983], [3.676, 7.601, 5.13], [1.979, 0.696, 6.002], [0.693, 9.962, 14.885], [6.999, 7.855, 12.614], [3.804, 6.419, 7.31], [4.608, 0.813, 8.944], [3.66, 4.537, 10.899], [7.355, 0.442, 9.486], [8.884, 2.026, 5.979], [8.414, 7.812, 8.847], [9.402, 3.874, 7.889], [4.685, 5.792, 8.501], [0.396, 0.261, 5.854], [0.327, 2.781, 9.702], [4.302, 3.352, 11.79], [2.661, 4.949, 5.42], [9.754, 5.168, 8.794], [0.123, 4.007, 5.621], [1.009, 1.923, 12.287], [5.804, 2.73, 11.847], [3.398, 5.79, 11.821], [7.812, 7.244, 10.27], [7.172, 8.71, 6.302], [8.295, 4.234, 11.397], [4.397, 4.542, 9.442], [8.358, 9.813, 5.933], [4.127, 9.036, 5.809], [3.829, 6.07, 5.727], [2.122, 2.226, 5.426], [4.093, 6.947, 13.064], [5.827, 0.343, 9.973], [5.762, 9.239, 5.636], [9.394, 8.992, 9.355], [9.48, 4.594, 16.946], [7.708, 3.305, 17.221], [9.296, 2.059, 16.85], [4.073, 9.631, 21.109], [0.572, 5.75, 22.589], [2.32, 1.794, 22.212], [5.865, 4.413, 14.622], [7.568, 4.387, 21.119], [5.948, 5.97, 18.472], [2.321, 7.047, 22.217], [9.311, 5.797, 20.637], [7.573, 8.195, 22.644], [9.309, 0.546, 20.626], [0.571, 8.192, 22.64], [4.064, 10.282, 18.925], [0.571, 4.384, 21.114], [7.456, 9.8, 18.929], [2.147, 10.249, 16.804], [7.628, 1.801, 18.675], [5.824, 8.516, 20.828], [4.259, 4.792, 18.858], [2.32, 5.796, 20.634], [10.638, 7.255, 18.234], [0.605, 8.655, 16.9], [7.568, 2.942, 22.642], [7.57, 9.633, 21.109], [9.317, 3.27, 20.825], [9.459, 5.804, 18.568], [9.32, 8.517, 20.825], [0.57, 9.632, 21.11], [7.565, 0.5, 22.583], [0.503, 4.475, 18.997], [7.284, 8.606, 17.15], [0.576, 9.813, 18.881], [9.316, 1.796, 22.211], [5.819, 3.27, 20.828], [2.198, 0.652, 18.622], [5.822, 5.799, 20.635], [5.609, 2.338, 17.236], [5.421, 7.666, 17.652], [0.615, 3.255, 17.276], [7.639, 3.72, 15.242], [4.072, 0.497, 22.582], [2.322, 3.267, 20.822], [0.571, 2.94, 22.634], [9.282, 0.618, 18.393], [5.818, 0.547, 20.624], [4.071, 8.191, 22.639], [7.546, 4.553, 18.899], [2.321, 8.517, 20.825], [7.801, 6.978, 18.188], [5.822, 7.046, 22.222], [5.946, 10.148, 16.741], [3.977, 3.74, 17.13], [5.819, 1.793, 22.212], [10.422, 7.351, 15.426], [2.148, 4.687, 16.693], [0.563, 0.499, 22.582], [5.889, 0.69, 18.469], [0.46, 1.795, 18.665], [1.502, 6.105, 15.279], [9.142, 9.603, 16.924], [5.271, 5.856, 13.46], [2.775, 2.384, 17.864], [7.568, 5.75, 22.599], [9.32, 7.047, 22.221], [4.068, 2.939, 22.641], [4.071, 4.383, 21.116], [2.318, 0.544, 20.629], [4.177, 3.528, 15.088], [4.071, 5.749, 22.591], [2.27, 7.542, 16.674], [4.904, 8.192, 14.165], [0.701, 4.632, 14.288], [9.005, 5.647, 14.73], [5.484, 1.036, 14.843], [6.173, 2.743, 13.398], [2.295, 3.042, 13.674], [1.323, 7.248, 11.918], [2.235, 6.237, 18.531], [9.341, 9.056, 14.133], [7.375, 7.825, 15.237], [4.003, 8.801, 16.252], [2.721, 6.873, 13.949], [5.803, 4.952, 16.688], [9.664, 2.686, 14.309]]}, "run_times": ["melt and quench of 2 cells with the learned potential PET-MAD, 64 runs (158 atoms): 2,185 to 5,118 s each on 4 vCPUs (AMD EPYC, Intel Xeon).", "r²SCAN relaxation, 128 runs (158 atoms): 114 to 1,376 s each on 16 vCPUs (AMD EPYC, Intel Xeon).", "HSE06 single point, 4 runs (158 atoms): 381 to 628 s each on 16 vCPUs (AMD EPYC)."]}